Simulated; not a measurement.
{"material": "amorphous SiO₂/largely crystalline HfO₂ with an oxide layer of 50% In and 50% Mo", "family": "dipole layers between amorphous silica and largely crystalline hafnia", "design": {"dopant": "Mo", "codopant": "In", "share": 50}, "added_cations_1e14_per_cm2": {"In": 3.63, "Mo": 3.63}, "method": "Learned potentials made this structure. NEP89 quenched the two films, and PET-MAD relaxed them, and then, with every mass set to 25 u, melted the middle of the stack at 5000 K, held it at 3200 K for 4.5 ps, cooled it to 1400 K in 9 ps and then to 100 K, and relaxed it. r²SCAN at 500 eV (PAW, Γ point, dipole correction) then relaxed it for up to 12 steps, towards 0.12 eV/Å. Atoms tagged 0 stayed where the potentials put them, and those tagged 2 moved as one body. The undoped stacks' and crystalline oxides' values were calculated beforehand in the DFT code, with the same PAW files. A threshold shift is the vacuum step of a blank, which is the same stack with a layer of HfO₂, less this stack's.", "check_against_measurements": "This method missed its check: for six elements, differences between mean shifts were 0.32 V off, where 0.25 was allowed and predicting no change gives 0.44. That supports a large change's direction, and not its size. The other quantities are unchecked. No measured shift was compared for In. No measured shift was compared for Mo.", "limits": "There is no silicon channel, gate metal or fixed charge, and the layer was put at the interface by hand. The potentials have no explicit long-range electrostatics. PET-MAD's energies favour large dipoles more than r²SCAN's do, so it probably exaggerates differences between layers. The slab's free faces can set its gap. The melt's height is fixed by an assumed volume for each oxide, which the added thickness mostly repeats.", "note": "This is one small glass. Its step scatters from glass to glass by 0.6 to 1.2 V, depending on the layer, so only the mean of many is a prediction. A state's shares are as the DFT code divides it among the atoms, and another division would give other shares.", "zero_of_the_shifts": "The blank only adds HfO₂ to HfO₂, which should shift nothing, yet its vacuum step lies 0.26 ± 0.05 V from that of the stack with no layer, for an unknown cause. So the zero of these shifts is unsure by about that much, and those from the blank were mostly more negative than the measured ones. This layer's mean shift is negative from the blank and positive from the stack with no layer, so the calculation doesn't show which way it moves a threshold.", "threshold_shift_of_all_cells_V": {"mean": -0.236, "standard_error": 0.079, "cells": 126, "mean_from_the_stack_with_no_layer": 0.022}, "r2SCAN": {"vacuum_step_hafnia_less_silica_eV": -1.85, "slab_gap_eV": 3.222, "highest_filled_state_shares": {"O": 0.95, "Si": 0.0, "Hf": 0.03, "Mo": 0.0, "In": 0.01}, "lowest_empty_state_shares": {"O": 0.4, "Si": 0.0, "Hf": 0.06, "Mo": 0.53, "In": 0.01}, "threshold_shift_V": 0.357, "largest_force_left_eV_per_angstrom": 0.101, "dopants": {"In": {"effective_coordination_number": 4.79, "oxygen_bond_angstrom": 2.121, "share_of_its_oxygens_on_Si": 0.33, "share_of_its_oxygens_on_Hf": 0.57}, "Mo": {"effective_coordination_number": 3.95, "oxygen_bond_angstrom": 1.783, "share_of_its_oxygens_on_Si": 0.06, "share_of_its_oxygens_on_Hf": 0.5}}, "Si_O_Si_bridges": 44, "oxygens_on_one_Si": 8, "O_O_bonds": 0}, "HSE06_on_that_structure": {"vacuum_step_hafnia_less_silica_eV": -2.001, "slab_gap_eV": 4.316}, "structure_from_the_learned_potentials": {"cell_angstrom": [10.5, 10.5, 30.0], "elements": "O Si Si O O Si Si O O Si O O Si O O O O O Si O O O O O O O O O Si O O Si O O O Si Si O O O Si O O O Si O O Si O O Si Si Si O Si O O O O Si O O Si Si Si O Si Si O O O O Hf Hf O Hf Hf O O O Hf Hf O O O O O O O O O O Hf O O O Hf Hf Hf O O O O O O Hf O Hf O O O O O O O O O Hf Hf Hf O O O Hf O O O Hf O O Hf Hf Hf O O Hf O O Hf O O Hf O Hf O Mo O Mo Mo O O O O O Mo O In O O O O In In O O In O O O O", "tags": "10001011111010010011000010101010111011110000100001011100011010100010011012111211221212221212222112122111222112121122222121111112121121222211112211111111111111111111111111", "positions_angstrom": [[10.386, 0.027, 10.03], [2.773, 7.508, 6.096], [5.548, 6.995, 6.9], [3.584, 1.217, 7.841], [6.299, 5.635, 12.591], [3.217, 6.475, 8.606], [10.453, 4.829, 10.54], [8.623, 2.22, 16.441], [4.295, 10.235, 10.016], [4.764, 9.609, 11.467], [8.355, 2.492, 9.215], [2.497, 7.604, 7.695], [7.082, 1.807, 16.032], [8.548, 8.969, 5.938], [0.393, 4.509, 6.674], [0.307, 1.787, 11.791], [6.854, 7.806, 7.412], [10.115, 5.268, 9.037], [3.855, 1.181, 9.442], [5.097, 8.069, 11.312], [9.142, 8.653, 8.508], [6.147, 5.694, 6.138], [2.276, 0.732, 5.708], [8.913, 0.657, 7.475], [1.242, 3.87, 10.579], [10.33, 0.14, 5.33], [2.49, 1.597, 10.224], [8.212, 4.478, 7.382], [10.355, 0.238, 11.654], [4.796, 1.503, 5.558], [9.178, 4.125, 11.21], [2.027, 4.667, 6.628], [2.809, 6.727, 10.147], [7.766, 9.268, 18.813], [5.039, 2.212, 9.837], [0.05, 9.358, 8.928], [5.37, 3.778, 9.581], [6.878, 7.959, 14.127], [3.266, 5.528, 13.06], [2.114, 7.806, 12.236], [6.69, 4.342, 6.839], [7.545, 0.778, 5.214], [4.416, 7.71, 5.943], [2.776, 3.269, 6.218], [7.452, 0.485, 11.418], [5.593, 3.934, 7.981], [2.401, 5.958, 5.66], [9.656, 5.201, 7.49], [9.346, 6.672, 6.879], [7.522, 2.089, 11.668], [8.824, 0.057, 5.943], [1.671, 2.487, 11.274], [1.452, 7.281, 10.892], [0.848, 8.274, 9.817], [1.202, 10.078, 6.036], [2.55, 5.073, 8.116], [4.798, 6.534, 8.26], [0.372, 6.175, 11.32], [4.236, 4.668, 10.233], [6.364, 1.635, 5.971], [6.756, 4.213, 10.298], [6.475, 1.238, 7.554], [7.979, 3.228, 10.628], [3.366, 1.736, 6.325], [7.773, 1.135, 8.537], [0.888, 9.844, 7.626], [2.239, 9.176, 13.085], [8.456, 7.984, 7.204], [6.737, 3.186, 5.726], [2.595, 2.798, 12.6], [7.438, 0.177, 9.798], [1.851, 8.677, 5.442], [4.496, 3.21, 20.695], [4.592, 2.214, 24.36], [8.607, 8.986, 16.142], [9.812, 1.955, 18.09], [3.074, 6.056, 19.328], [2.841, 1.066, 24.784], [1.358, 2.047, 17.902], [9.922, 4.098, 17.78], [2.839, 10.132, 23.256], [6.344, 10.13, 23.255], [7.977, 4.377, 19.215], [4.592, 3.467, 22.778], [8.125, 5.411, 14.824], [6.344, 8.757, 24.725], [9.842, 8.756, 24.736], [8.103, 8.719, 22.773], [2.366, 8.746, 14.626], [2.84, 6.318, 24.785], [6.41, 5.542, 17.504], [4.592, 0.742, 22.969], [9.839, 4.876, 23.261], [8.091, 5.995, 22.965], [6.343, 1.065, 24.783], [2.813, 10.013, 21.201], [8.298, 8.664, 20.616], [4.591, 7.465, 24.357], [4.779, 4.464, 16.84], [1.084, 8.719, 22.773], [8.094, 3.469, 22.776], [7.962, 6.736, 20.245], [9.784, 9.938, 21.163], [4.566, 4.474, 19.004], [1.091, 0.746, 22.968], [2.838, 4.878, 23.263], [4.59, 5.992, 22.97], [1.207, 3.558, 20.682], [6.287, 4.515, 21.141], [6.343, 3.507, 24.731], [3.003, 4.836, 21.141], [8.094, 0.746, 22.965], [10.132, 7.876, 19.532], [9.812, 4.719, 21.143], [1.091, 3.468, 22.781], [2.838, 8.758, 24.725], [6.342, 6.317, 24.784], [8.094, 2.212, 24.358], [6.342, 4.879, 23.26], [6.509, 0.343, 19.105], [4.593, 8.717, 22.773], [8.133, 1.611, 19.166], [4.927, 7.01, 20.0], [6.402, 5.744, 19.502], [6.946, 0.945, 14.683], [6.101, 2.006, 20.45], [6.372, 3.296, 16.136], [8.093, 7.465, 24.356], [2.763, 2.348, 20.43], [9.837, 3.505, 24.734], [3.07, 8.282, 16.406], [4.378, 8.918, 20.564], [1.088, 7.466, 24.357], [2.611, 7.925, 19.733], [9.838, 6.313, 24.785], [9.842, 10.127, 23.258], [9.842, 1.062, 24.786], [1.089, 5.993, 22.969], [9.708, 5.705, 19.243], [3.578, 9.934, 12.558], [6.426, 9.666, 21.048], [8.066, 3.042, 20.638], [2.842, 3.507, 24.736], [1.091, 2.212, 24.363], [10.118, 10.319, 18.014], [2.714, 1.361, 16.966], [6.107, 10.356, 12.02], [6.662, 6.214, 14.209], [9.685, 8.594, 17.476], [8.827, 10.404, 12.085], [4.109, 2.423, 17.36], [4.704, 10.073, 19.073], [0.884, 4.574, 14.158], [9.022, 6.723, 17.606], [2.49, 4.17, 13.857], [2.322, 1.515, 15.323], [4.548, 6.182, 11.518], [10.15, 2.442, 20.114], [4.882, 8.705, 16.094], [0.771, 8.145, 16.876], [1.224, 5.186, 19.351], [1.069, 9.075, 20.558], [6.597, 9.583, 15.471], [0.874, 9.947, 12.632], [3.406, 6.313, 17.335], [8.223, 4.59, 16.728], [2.74, 10.085, 17.292], [5.27, 5.789, 15.195], [3.344, 4.023, 15.416], [6.475, 0.732, 17.126]]}, "structure_after_r2SCAN": {"cell_angstrom": [10.5, 10.5, 30.0], "elements": "O Si Si O O Si Si O O Si O O Si O O O O O Si O O O O O O O O O Si O O Si O O O Si Si O O O Si O O O Si O O Si O O Si Si Si O Si O O O O Si O O Si Si Si O Si Si O O O O Hf Hf O Hf Hf O O O Hf Hf O O O O O O O O O O Hf O O O Hf Hf Hf O O O O O O Hf O Hf O O O O O O O O O Hf Hf Hf O O O Hf O O O Hf O O Hf Hf Hf O O Hf O O Hf O O Hf O Hf O Mo O Mo Mo O O O O O Mo O In O O O O In In O O In O O O O", "tags": "10001011111010010011000010101010111011110000100001011100011010100010011012111211221212221212222112122111222112121122222121111112121121222211112211111111111111111111111111", "positions_angstrom": [[10.352, 0.044, 10.01], [2.773, 7.508, 6.096], [5.548, 6.995, 6.9], [3.584, 1.217, 7.841], [6.413, 6.015, 12.635], [3.217, 6.475, 8.606], [10.468, 4.841, 10.537], [8.5, 2.789, 16.564], [4.302, 10.258, 9.992], [4.732, 9.683, 11.466], [8.338, 2.503, 9.212], [2.497, 7.604, 7.695], [6.961, 2.38, 16.122], [8.548, 8.969, 5.938], [0.393, 4.509, 6.674], [0.314, 1.807, 11.791], [6.854, 7.806, 7.412], [10.115, 5.268, 9.037], [3.843, 1.206, 9.44], [5.05, 8.139, 11.391], [9.142, 8.653, 8.508], [6.147, 5.694, 6.138], [2.276, 0.732, 5.708], [8.913, 0.657, 7.475], [1.241, 3.869, 10.554], [10.33, 0.14, 5.33], [2.479, 1.605, 10.224], [8.212, 4.478, 7.382], [10.322, 0.277, 11.628], [4.796, 1.503, 5.558], [9.18, 4.152, 11.204], [2.027, 4.667, 6.628], [2.826, 6.764, 10.15], [7.684, 9.919, 18.905], [5.021, 2.243, 9.848], [0.05, 9.358, 8.928], [5.368, 3.802, 9.579], [6.86, 8.473, 14.173], [3.342, 5.426, 12.987], [2.12, 7.829, 12.272], [6.69, 4.342, 6.839], [7.545, 0.778, 5.214], [4.416, 7.71, 5.943], [2.776, 3.269, 6.218], [7.424, 0.531, 11.409], [5.593, 3.934, 7.981], [2.401, 5.958, 5.66], [9.656, 5.201, 7.49], [9.346, 6.672, 6.879], [7.511, 2.131, 11.657], [8.824, 0.057, 5.943], [1.691, 2.512, 11.292], [1.474, 7.304, 10.907], [0.859, 8.299, 9.838], [1.202, 10.078, 6.036], [2.55, 5.073, 8.116], [4.798, 6.534, 8.26], [0.398, 6.186, 11.314], [4.248, 4.724, 10.209], [6.364, 1.635, 5.971], [6.747, 4.247, 10.312], [6.475, 1.238, 7.554], [7.979, 3.262, 10.617], [3.366, 1.736, 6.325], [7.773, 1.135, 8.537], [0.888, 9.844, 7.626], [2.204, 9.247, 13.047], [8.456, 7.984, 7.204], [6.737, 3.186, 5.726], [2.617, 2.838, 12.591], [7.42, 0.19, 9.801], [1.851, 8.677, 5.442], [4.377, 3.869, 20.753], [4.479, 2.851, 24.432], [8.576, 9.718, 16.245], [9.73, 2.517, 18.192], [2.962, 6.718, 19.405], [2.728, 1.703, 24.856], [1.233, 2.68, 17.689], [9.806, 4.747, 17.879], [2.726, 10.769, 23.328], [6.231, 10.767, 23.326], [7.837, 5.007, 19.266], [4.478, 4.104, 22.85], [8.086, 5.963, 14.962], [6.231, 9.394, 24.796], [9.729, 9.393, 24.808], [7.989, 9.356, 22.845], [2.33, 8.96, 14.627], [2.726, 6.955, 24.857], [6.313, 6.193, 17.557], [4.479, 1.38, 23.041], [9.726, 5.513, 23.332], [7.978, 6.632, 23.037], [6.229, 1.702, 24.855], [2.708, 10.665, 21.265], [8.194, 9.292, 20.698], [4.478, 8.102, 24.428], [4.649, 5.128, 16.873], [0.97, 9.356, 22.845], [7.981, 4.106, 22.848], [7.838, 7.373, 20.294], [9.657, 10.596, 21.24], [4.453, 5.126, 19.061], [0.977, 1.383, 23.039], [2.725, 5.515, 23.335], [4.477, 6.629, 23.042], [1.096, 4.233, 20.759], [6.179, 5.158, 21.206], [6.23, 4.144, 24.803], [2.894, 5.493, 21.215], [7.98, 1.383, 23.036], [10.033, 8.496, 19.663], [9.68, 5.347, 21.2], [0.977, 4.104, 22.852], [2.724, 9.395, 24.796], [6.228, 6.954, 24.855], [7.98, 2.85, 24.43], [6.228, 5.516, 23.332], [6.398, 0.969, 19.187], [4.479, 9.354, 22.845], [8.024, 2.251, 19.264], [4.8, 7.647, 20.084], [6.275, 6.39, 19.554], [6.834, 1.531, 14.762], [5.966, 2.656, 20.506], [6.251, 3.873, 16.239], [7.98, 8.102, 24.428], [2.639, 3.03, 20.443], [9.724, 4.142, 24.806], [3.027, 8.846, 16.439], [4.267, 9.554, 20.636], [0.975, 8.103, 24.429], [2.49, 8.586, 19.778], [9.725, 6.95, 24.857], [9.728, 10.764, 23.33], [9.728, 1.699, 24.857], [0.976, 6.63, 23.041], [9.595, 6.34, 19.305], [3.516, 10.035, 12.514], [6.314, 10.308, 21.123], [7.932, 3.694, 20.702], [2.728, 4.144, 24.808], [0.977, 2.849, 24.434], [10.093, 10.944, 18.26], [2.659, 2.055, 16.839], [6.062, 10.455, 12.032], [6.66, 6.72, 14.226], [9.612, 9.233, 17.578], [8.795, 10.455, 12.083], [4.019, 3.018, 17.443], [4.597, 10.666, 19.12], [0.881, 4.644, 13.958], [8.949, 7.444, 17.694], [2.493, 4.194, 13.922], [2.435, 2.301, 15.124], [4.608, 6.21, 11.512], [10.089, 3.081, 20.154], [4.838, 9.262, 16.126], [0.723, 8.838, 17.005], [1.111, 5.86, 19.437], [0.951, 9.794, 20.576], [6.555, 10.128, 15.478], [0.812, 9.945, 12.596], [3.342, 6.958, 17.413], [8.061, 5.094, 16.845], [2.719, 10.795, 17.097], [5.232, 6.319, 15.179], [3.188, 4.681, 15.561], [6.354, 1.315, 17.21]]}, "run_times": ["melt and quench of 2 cells with the learned potential PET-MAD, 64 runs (170 atoms): 1,964 to 9,350 s each on 4 vCPUs (AMD EPYC, Intel Xeon).", "r²SCAN relaxation, 128 runs (170 atoms): 116 to 1,309 s each on 16 vCPUs (AMD EPYC, Intel Xeon).", "HSE06 single point, 4 runs (170 atoms): 805 to 995 s each on 16 vCPUs (Intel Xeon)."]}